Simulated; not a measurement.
{"formula": "Sr3FeSn2O9", "space_group": "P-3m1", "property": "magnetocrystalline anisotropy and orbital moments", "method": {"name": "r²SCAN with spin–orbit coupling, by second variation with a local stand-in for r²SCAN's exchange–correlation kernel in the spins' response", "program": "dft", "known_error": "On 20 ferromagnetic metals in our tests, given their measured structures and orders, it had the measured easy direction for 15 and the anisotropy constant within a factor of two for 10, but another order can reverse its sign."}, "notes": ["These values belong to the calculated collinear order, which may well not be the real one, and another order would have others.", "The finest k-mesh has 2,304 points, with 112 empty bands and a smearing of 0.1 eV.", "An element's sites are numbered as they come in the structure.", "The remaining notes are on the crystal's structure and ground state.", "r²SCAN+U can choose the wrong magnetic order, or give one to a crystal that really has none."], "caution": "The crystal's structure or ground state is in some doubt; see the notes after the results.", "structure": {"cell": {"a": 5.646, "c": 6.941}, "sites": [["Sr", "1a", 0, 0, 0], ["Sr", "2d", "1/3", "2/3", 0.3413], ["Fe", "1b", 0, 0, 0.5], ["Sn", "2d", "1/3", "2/3", 0.8294], ["O", "3e", 0.5, 0, 0], ["O", "6i", 0.163, 0.837, 0.6599]], "relaxed_in": "r²SCAN+U (U = 2.5 eV on Fe)", "starting_structure": "a calculated one from the Alexandria database"}, "values": {"anisotropy_constant_MJ_per_m3": null}, "ground_state": {"method": "r²SCAN+U", "program": "dft", "energy_above_hull_meV_per_atom": 58, "magnetic_order": "ferromagnetic", "kind_of_order_is_decided_in_this_method": false}, "notes_on_the_results": {"notes": ["None of the figures below is given as a value, since it is an oxide or a halide that comes out as a metal, which is often false and then spoils the anisotropy.", "Spin–orbit coupling is added to the collinear state by second variation. In r²SCAN the spin moments within atomic spheres are Fe 3.33, O2 0.05 μB. This calculation leaves out the U, so its moments and gap differ from the ground state's. The net spin moment gives μ₀M = 0.24 T.", "The easy axis comes out as c. Spins at right angles to it, along a, cost 0.0124 meV per magnetic atom more, so K = 0.0103 MJ/m³, to within about 0.0014 from the k-points and their smearing.", "Orbital moments within atomic spheres, in second variation, with the spins along c and then along a, and positive where parallel to the atom's spin: Fe 0.005 and 0.005 μB.", "The remaining notes are on the crystal's structure and ground state.", "The magnetic order is undecided, since the lowest states are too close to rank with confidence.", "The Fe ions lie on a symmetry axis and, by a rough count from the net moment, may have their d level partly filled, and no run started from a Jahn–Teller distortion that alternates from ion to ion. So r²SCAN+U could have missed a gap that needs such a distortion, or an order of the orbitals or charges.", "The ground state's Fermi level lies about 0.5 eV below a gap of about 1.6 eV, with 1 hole between them for every 15 atoms.", "The crystal comes out as a metal with its U, which suits insulators: a U favours moments, and an order of charges or orbitals that would open a gap can be missed."]}, "run_times": {"this_property": ["r²SCAN single point with force-theorem magnetic anisotropy, 2 runs (15 atoms, 288 k-points, spin-polarised): 28 s and 2.1 min (2,304-point k-mesh for the non-self-consistent bands) on 16 vCPUs (AMD EPYC).", "pymatgen, Ewald sums of magnetic dipoles: 2 s on 4 vCPUs (AMD EPYC).", "Together these used 41 vCPU-minutes."]}}